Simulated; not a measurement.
{"material": "Fm-3m LaMg₃(111) on Pm-3m NiAl(111)", "family": "joints between two conductors", "design": {"substrate": "NiAl", "film": "LaMg3", "fit": 1}, "method": "One abrupt interface between two stoichiometric slabs in vacuum, at 0 K, with the film strained to the substrate. Indices are on the axes of each space group's standard setting. Each crystal was relaxed beforehand in r²SCAN+rVV10 in VASP. The learned potential PET-MAD ranked its faces and endings, and with D3 chose the arrangement, and but for magnetic metals and some other magnets set the film's thinning and inner displacements and each slab's far face, which DFT holds as they are. r²SCAN+rVV10 in our DFT code (PAW, 480 eV, dipole correction) relaxed up to 6 Å on each side of the interface, and the same atoms of each slab alone, for up to three pairs of endings. The values are those of the pair with the highest work of separation less the cost of its two cuts, which is the potential's less what the bare slabs gain in DFT.", "check_against_measurements": {"summary": "The works were compared with published values for 30 pairs. The 6 pairs of solid elements, whose values rest on estimated surface energies, were 0.27 J/m² off (root mean square), but the 24 of a metal on a carbide, nitride or boride, mostly measured as liquid drops and then raised by 28% (the median by which the solid metals' calculated surface energies exceed their liquids' measured surface tensions), were 1.3 J/m² too high on average, and their differences hardly beat predicting none (1.15 against 1.26 J/m²). The work functions of 41 faces, nearly all of elements, were 0.31 eV off, and 0.11 eV too low on average. Works between other compounds, and the distance, are unchecked. About a fifth of the library was added after this comparison: most of its magnets, ordered alloys and semimetals, every crystal of over 24 atoms, and those with Pr, Nd or a noble gas.", "properties": {"work of separation": {"bar": "missed, with an error in a change of 1.18 J/m², against a bar of 0.45 and 1.44 for predicting no change", "least_change_taken_as_resolved": "1.45 J/m²"}, "contact potential": {"bar": "missed, with an error in a change of 0.41 eV, against a bar of 0.30 and 0.82 for predicting no change", "least_change_taken_as_resolved": "0.45 eV"}}}, "warnings": ["Nothing tests how far the two crystals would react in time, or whether this interface could be grown. Other faces, endings or oxygen contents can give very different values."], "caution": "Some of these results are doubtful; see the notes after them.", "substrate": {"formula": "NiAl", "space_group": "Pm-3m", "lattice_lengths_A": [2.857, 2.857, 2.857], "face": "(111)", "cells_in_the_ending": 1, "outer_planes_before_relaxing": "Ni, Al at 0.8 Å, Ni at 1.6 Å, Al at 2.5 Å", "on_the_relaxed_bare_face": "each element's outermost atom lies at a depth of 0.0 Å for Ni and 0.5 Å for Al", "bare_work_function_eV": 4.42}, "film": {"formula": "LaMg3", "space_group": "Fm-3m", "lattice_lengths_A": [7.47, 7.47, 7.47], "face": "(111)", "cells_in_the_ending": 1, "outer_planes_before_relaxing": "La, Mg at 1.1 Å, Mg at 2.2 Å", "on_the_relaxed_bare_face": "each element's outermost atom lies at a depth of 0.0 Å for Mg and 1.0 Å for La", "note": "The lattice lengths are the unstrained crystal's, and the bare levels the strained film's.", "bare_work_function_eV": 3.4}, "fit": "4 cells of LaMg₃(111) on 7 of NiAl(111), with [1-10] along [2-31], in 99.0 Å² and 146 atoms; the film is strained by +1.2% and +1.2% in the plane and −0.4% along its normal", "values": {"work_of_separation_J_per_m2": 3.08, "shortest_distance_across_A": 2.5, "contact_potential_eV": -1.02}, "standard_errors": {"work_of_separation_J_per_m2": 0.05, "contact_potential_eV": 0.09, "shortest_distance_across_A": 0.04}, "definitions": {"work_of_separation_J_per_m2": "The energy to part the interface into two relaxed slabs, with the film still strained.", "shortest_distance_across_A": "The shortest distance between an atom of the substrate and one of the film.", "contact_potential_eV": "The film's work function less the substrate's, on the bare faces that join.", "standard_errors": "Rough allowances for tied endings, a field in a slab, charge in r²SCAN's bands or a semimetal's gap on the k-mesh. They aren't statistical, and leave out the method's own error."}, "search": ["the learned potential PET-MAD, with D3's dispersion, relaxed 96 placings of 6 pairs of endings, and has a work of separation of 3.25 J/m² for this one", "NiAl ends, before relaxing and in one cell of its face, in Ni, Al at 0.8 Å, Ni at 1.6 Å, Al at 2.5 Å", "LaMg₃ ends, before relaxing and in one cell of its face, in La, Mg at 1.1 Å, Mg at 2.2 Å"], "other_endings": ["in the same DFT with LaMg₃ ending in Mg, La at 1.1 Å, Mg at 2.2 Å, which ranks 0.11 J/m² behind: contact potential −0.83 eV and work of separation 2.98 J/m², with a bare work function of 3.59 eV for LaMg₃ and Mg–Ni nearest across (its joined cell's furthest atom, of Mg, moved 1.96 Å; less sure, for a rearranged joined cell, a rearranged bare slab and a slab that may have changed form)", "in the same DFT with NiAl ending in Al, Ni at 0.8 Å, Al at 1.6 Å, Ni at 2.5 Å and LaMg₃ ending in Mg, La at 1.1 Å, Mg at 2.2 Å, which ranks 0.60 J/m² behind: contact potential −0.67 eV and work of separation 2.47 J/m², with a bare work function of 4.26 eV for NiAl, a bare work function of 3.59 eV for LaMg₃ and Mg–Ni nearest across (its joined cell's furthest atom, of Mg, moved 1.93 Å; less sure, for a rearranged joined cell and a rearranged bare slab)", "another pair of endings ties with the first, in this ranking or in the potential's alone, so its values could have come first"], "bonding": "shortest distance across 2.50 Å (La–Ni, the film's atom first); contacts within 1.17 times their covalent radii and 0.7 Å of both atoms' shortest: La–Ni 11.1 per nm² at 2.50–3.25 Å, Mg–Ni 13.1 per nm² at 2.52–2.88 Å, Mg–Al 5.1 per nm² at 2.88–3.06 Å, La–Al 8.1 per nm² at 2.99–3.40 Å", "structure": {"cell_A": [[-2.02, 10.498, 0.0], [-8.082, -6.999, 0.0], [0.0, 0.0, 38.4]], "symbols": "Al Ni Al Ni Al Ni Al Ni Al Ni Al Ni Al Ni Al Ni Al Ni Al Ni Al Ni Al Ni Al Ni Al Ni Al Ni Al Ni Al Ni Al Ni Al Ni Al Ni Al Ni Al Ni Al Ni Al Ni Al Ni Al Ni Al Ni Al Ni Al Ni Al Ni Al Ni Al Ni Al Ni Al Ni Al Ni Al Ni Al Ni Al Ni Al Ni Al Ni Al Ni Al Ni Al Ni Al Ni Al Ni Al Ni Al Ni Al Ni Al Ni Mg Mg Mg La Mg Mg Mg La Mg Mg Mg La Mg Mg Mg La Mg Mg Mg La Mg Mg Mg La Mg Mg Mg La Mg Mg Mg La Mg Mg Mg La Mg Mg Mg La Mg Mg Mg La Mg Mg Mg La", "substrate_atoms": 98, "positions_from_the_learned_potential_A": [[-4.04, -2.33, 7.31], [-6.06, -3.5, 8.12], [-6.06, -1.17, 8.81], [-4.04, -2.34, 9.74], [-6.06, -3.5, 10.54], [-6.06, -1.17, 11.35], [-4.04, -2.33, 12.19], [-6.06, -3.51, 13.0], [-6.06, -1.18, 13.81], [-4.05, -2.36, 14.64], [-6.07, -3.52, 15.46], [-6.07, -1.17, 16.27], [-4.09, -2.36, 17.12], [-6.06, -3.52, 17.84], [-6.06, 1.17, 7.31], [-8.08, -0.0, 8.12], [-8.09, 2.33, 8.81], [-6.07, 1.16, 9.74], [-8.08, -0.0, 10.54], [-8.08, 2.33, 11.35], [-6.06, 1.16, 12.19], [-8.08, 0.01, 13.0], [-8.1, 2.33, 13.84], [-6.05, 1.15, 14.59], [-8.1, 0.01, 15.46], [-8.09, 2.34, 16.36], [-6.07, 1.16, 17.0], [-8.09, 0.04, 17.84], [-2.02, 1.17, 7.31], [-4.04, -0.0, 8.12], [-4.04, 2.33, 8.81], [-2.02, 1.16, 9.74], [-4.04, -0.0, 10.54], [-4.04, 2.33, 11.35], [-2.02, 1.16, 12.19], [-4.04, -0.01, 12.97], [-4.03, 2.34, 13.8], [-2.01, 1.17, 14.65], [-4.02, -0.01, 15.38], [-4.03, 2.35, 16.23], [-2.01, 1.16, 17.16], [-4.15, 0.04, 17.7], [-4.04, 4.66, 7.31], [-6.06, 3.5, 8.12], [-6.06, 5.83, 8.81], [-4.04, 4.66, 9.74], [-6.06, 3.5, 10.54], [-6.06, 5.83, 11.35], [-4.04, 4.66, 12.19], [-6.07, 3.5, 12.97], [-6.07, 5.82, 13.83], [-4.05, 4.67, 14.65], [-6.08, 3.49, 15.38], [-6.07, 5.82, 16.3], [-4.02, 4.72, 17.14], [-5.98, 3.52, 17.69], [-8.09, 4.66, 7.31], [-0.0, -0.0, 8.12], [-8.09, -4.67, 8.81], [-8.09, 4.66, 9.74], [-2.02, 10.5, 10.54], [-8.08, -4.67, 11.35], [-8.08, 4.66, 12.19], [-0.01, 0.0, 13.03], [-8.08, -4.67, 13.84], [-8.11, 4.66, 14.68], [-0.01, -0.0, 15.54], [-8.06, -4.67, 16.36], [-8.08, 4.64, 17.26], [-0.02, -0.0, 17.98], [-8.09, -2.33, 7.31], [-2.02, 3.5, 8.12], [-2.02, 5.83, 8.81], [-8.09, -2.34, 9.74], [-2.02, 3.5, 10.54], [-2.02, 5.83, 11.35], [-8.08, -2.33, 12.19], [-2.01, 3.51, 12.99], [-2.02, 5.85, 13.84], [-8.07, -2.31, 14.65], [-2.0, 3.52, 15.41], [-2.01, 5.87, 16.34], [-8.07, -2.31, 17.18], [-1.99, 3.51, 17.74], [-2.02, 8.16, 7.31], [-4.04, 7.0, 8.12], [-2.02, -1.17, 8.81], [-2.02, 8.16, 9.74], [-4.04, 7.0, 10.54], [-2.02, -1.17, 11.35], [-2.02, 8.16, 12.19], [-4.04, 7.0, 13.01], [-2.01, -1.17, 13.85], [-2.03, 8.18, 14.71], [-4.04, 7.01, 15.48], [-2.05, -1.17, 16.37], [-2.03, 8.2, 17.34], [-4.07, 7.05, 17.85], [-3.32, 2.46, 31.09], [-5.34, 4.79, 29.85], [-6.35, 1.88, 29.54], [-3.33, 2.47, 28.01], [-5.34, 4.8, 26.84], [-6.36, 1.88, 25.85], [-3.33, 2.47, 24.75], [-5.5, 4.92, 23.44], [-6.29, 1.88, 22.74], [-3.27, 2.48, 21.77], [-6.02, 5.79, 19.18], [-7.19, 2.24, 19.56], [-4.33, 7.71, 31.09], [-4.33, -0.45, 29.85], [-5.34, -3.37, 29.54], [-4.34, 7.72, 28.01], [-4.33, -0.45, 26.84], [-5.35, -3.37, 25.85], [-4.34, 7.72, 24.75], [-4.38, -0.62, 23.49], [-5.4, -3.21, 21.45], [-4.24, 7.45, 21.79], [-6.14, -1.2, 19.03], [-8.13, -4.64, 19.56], [-7.36, -1.04, 31.09], [-9.38, 1.29, 29.85], [-2.31, 5.38, 29.54], [-7.37, -1.03, 28.01], [-9.39, 1.3, 26.84], [-2.32, 5.38, 25.85], [-7.37, -1.03, 24.75], [-9.4, 1.32, 23.58], [-2.31, 5.28, 22.82], [-7.54, -0.87, 21.7], [-1.95, 8.89, 20.34], [-2.16, 5.67, 19.53], [-8.38, 4.21, 31.09], [-8.37, -3.95, 29.85], [-1.3, 0.13, 29.54], [-8.38, 4.22, 28.01], [-8.38, -3.95, 26.84], [-1.31, 0.13, 25.85], [-8.38, 4.22, 24.75], [-8.2, -3.91, 23.59], [-1.31, 0.2, 22.55], [-8.36, 4.23, 21.87], [-3.95, 2.4, 18.91], [-2.74, -0.9, 19.53]], "relaxed_positions_A": [[-4.04, -2.33, 7.31], [-6.06, -3.5, 8.12], [-6.06, -1.17, 8.81], [-4.04, -2.34, 9.74], [-6.06, -3.5, 10.54], [-6.06, -1.17, 11.35], [-4.04, -2.33, 12.19], [-6.06, -3.51, 13.02], [-6.05, -1.18, 13.82], [-4.03, -2.36, 14.66], [-6.06, -3.51, 15.47], [-6.05, -1.16, 16.27], [-4.07, -2.36, 17.14], [-6.04, -3.52, 17.84], [-6.06, 1.17, 7.31], [-8.08, -0.0, 8.12], [-8.09, 2.33, 8.81], [-6.07, 1.16, 9.74], [-8.08, -0.0, 10.54], [-8.08, 2.33, 11.35], [-6.06, 1.16, 12.19], [-8.07, 0.0, 13.03], [-8.09, 2.34, 13.84], [-6.05, 1.15, 14.62], [-8.09, 0.02, 15.49], [-8.09, 2.35, 16.35], [-6.07, 1.18, 17.04], [-8.08, 0.04, 17.87], [-2.02, 1.17, 7.31], [-4.04, -0.0, 8.12], [-4.04, 2.33, 8.81], [-2.02, 1.16, 9.74], [-4.04, -0.0, 10.54], [-4.04, 2.33, 11.35], [-2.02, 1.16, 12.19], [-4.03, -0.01, 12.98], [-4.03, 2.34, 13.8], [-1.99, 1.18, 14.67], [-4.01, -0.01, 15.39], [-4.02, 2.35, 16.23], [-1.99, 1.15, 17.16], [-4.14, 0.04, 17.71], [-4.04, 4.66, 7.31], [-6.06, 3.5, 8.12], [-6.06, 5.83, 8.81], [-4.04, 4.66, 9.74], [-6.06, 3.5, 10.54], [-6.06, 5.83, 11.35], [-4.04, 4.66, 12.19], [-6.06, 3.49, 12.99], [-6.07, 5.82, 13.83], [-4.04, 4.68, 14.67], [-6.08, 3.5, 15.39], [-6.06, 5.82, 16.3], [-4.0, 4.72, 17.15], [-5.97, 3.53, 17.7], [-8.09, 4.66, 7.31], [-0.0, -0.0, 8.12], [-8.09, -4.67, 8.81], [-8.09, 4.66, 9.74], [-2.02, 10.5, 10.54], [-8.08, -4.67, 11.35], [-8.08, 4.66, 12.19], [-0.0, 0.0, 13.05], [-8.07, -4.66, 13.84], [-8.1, 4.67, 14.7], [-0.0, 0.0, 15.56], [-8.05, -4.66, 16.35], [-8.08, 4.64, 17.27], [-0.01, -0.03, 18.01], [-8.09, -2.33, 7.31], [-2.02, 3.5, 8.12], [-2.02, 5.83, 8.81], [-8.09, -2.34, 9.74], [-2.02, 3.5, 10.54], [-2.02, 5.83, 11.35], [-8.08, -2.33, 12.19], [-2.01, 3.51, 13.0], [-2.01, 5.85, 13.84], [-8.06, -2.3, 14.67], [-1.99, 3.52, 15.42], [-2.0, 5.86, 16.34], [-8.05, -2.31, 17.18], [-1.96, 3.49, 17.73], [-2.02, 8.16, 7.31], [-4.04, 7.0, 8.12], [-2.02, -1.17, 8.81], [-2.02, 8.16, 9.74], [-4.04, 7.0, 10.54], [-2.02, -1.17, 11.35], [-2.02, 8.16, 12.19], [-4.04, 6.99, 13.04], [-2.01, -1.17, 13.85], [-2.01, 8.19, 14.73], [-4.03, 7.01, 15.5], [-2.04, -1.17, 16.36], [-2.02, 8.18, 17.34], [-4.06, 7.05, 17.87], [-3.35, 2.45, 31.24], [-5.37, 4.78, 30.0], [-6.38, 1.87, 29.69], [-3.35, 2.46, 28.16], [-5.37, 4.79, 26.99], [-6.38, 1.87, 26.0], [-3.36, 2.46, 24.91], [-5.48, 4.89, 23.61], [-6.33, 1.88, 22.84], [-3.31, 2.51, 21.85], [-5.99, 5.82, 19.18], [-7.12, 2.25, 19.62], [-4.36, 7.7, 31.24], [-4.36, -0.46, 30.0], [-5.37, -3.38, 29.69], [-4.36, 7.71, 28.16], [-4.36, -0.46, 26.99], [-5.37, -3.38, 26.0], [-4.37, 7.71, 24.91], [-4.4, -0.6, 23.63], [-5.42, -3.25, 21.58], [-4.25, 7.47, 21.89], [-6.16, -1.21, 19.06], [-8.14, -4.64, 19.59], [-7.39, -1.05, 31.24], [-9.41, 1.28, 30.0], [-2.34, 5.37, 29.69], [-7.39, -1.04, 28.16], [-9.41, 1.29, 26.99], [-2.34, 5.37, 26.0], [-7.4, -1.04, 24.91], [-9.43, 1.31, 23.71], [-2.31, 5.3, 22.89], [-7.53, -0.87, 21.8], [-1.94, 8.84, 20.36], [-2.16, 5.61, 19.57], [-8.4, 4.2, 31.24], [-8.4, -3.96, 30.0], [-1.33, 0.12, 29.69], [-8.4, 4.21, 28.16], [-8.4, -3.96, 26.99], [-1.33, 0.12, 26.0], [-8.41, 4.21, 24.91], [-8.25, -3.93, 23.71], [-1.34, 0.17, 22.64], [-8.4, 4.22, 22.0], [-3.91, 2.42, 18.92], [-2.79, -0.86, 19.61]], "largest_force_eV_per_A": 0.027}, "notes_on_the_results": {"warnings": ["The joined cell has rearranged, moving an atom of Mg in LaMg₃ by 4.0 Å, and another search could end elsewhere.", "Alone, the slab of LaMg₃ has rearranged, moving an atom of La by 3.5 Å, much as in the joined cell. Its bare levels are that slab's, and the work is measured against it."]}, "run_times": ["structure search with the learned potential PET-MAD and D3 (146 atoms): 364 s on 16 vCPUs (AMD EPYC).", "r²SCAN+rVV10 relaxation of a slab in our DFT code, 7 runs (48 to 146 atoms): 105 to 371 s each on 16 vCPUs (AMD EPYC, Intel Xeon).", "r²SCAN+rVV10 single point of a slab in our DFT code, 7 runs (48 to 146 atoms): 85 to 715 s each on 16 vCPUs (AMD EPYC, Intel Xeon)."]}